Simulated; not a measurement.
{"formula": "AgCu3V4O12", "space_group": "Im-3", "property": "surface energy and work function", "of": {"face": "(1 0 0)", "termination": "half a plane of V, with 4 O at 0.43 Å beneath it as cut"}, "method": {"name": "r²SCAN on a slab", "program": "dft", "known_error": "In our r²SCAN tests on four faces of Fe and Ni, work functions were 0.25 to 1.0 eV too low, and Fe's mean surface energy matched measurement; other magnets' are untested."}, "notes": ["The slab was started in the crystal's magnetic order, and no other was tried at the face.", "The surface stress is rough: in our test on one face of a metal, it went from 0.8 to 1.9 N/m with the mesh and the thickness.", "The moments are sizes, for each element's outermost atoms, however deep those lie. Each is within a sphere whose radius is about 0.4 of its atom's shortest bond, so a change in that bond at the face changes the value by that alone.", "The cut leaves half of one plane on each side, and a face that ends in a whole plane can have very different values.", "The slab is bare and stoichiometric. A learned potential (PET-OMat) chose its cut and starting positions, from which r²SCAN relaxed it. A reconstruction may have been missed, and no other thickness was tried.", "The remaining notes are on the crystal's structure and ground state.", "The measured crystal that matches it was made under high pressure, and may be only metastable at normal pressure.", "r²SCAN binds monovalent Cu in oxides too weakly against divalent Cu and the metal, by about 0.1 eV for each Cu atom in our test against measurement. So it makes Cu₂O unstable against CuO and Cu, though the real one is stable.", "Without a U, r²SCAN can turn an insulating oxide or halide with moments into a metal.", "r²SCAN can give a metal moments that are too large, or that the real one lacks, and can choose the wrong order."], "caution": "Some of these results are doubtful; see the notes after them.", "values": {"surface_energy_J_per_m2": 0.98, "work_function_eV": 5.84, "tensile_surface_stress_averaged_over_directions_N_per_m": -1.9, "outer_atoms_move_out_from_slab_middle_A": {"V": -0.16}, "moment_within_spheres_of_topmost_atoms_μB": {"V": 0.04, "Cu": {"least": 0.1, "greatest": 0.52}}, "their_moment_within_spheres_in_the_crystal_μB": {"V": 0.53, "Cu": 0.48}}, "structure": {"cell": {"a": 7.252}, "sites": [["Ag", "2a", 0, 0, 0], ["Cu", "6b", 0, 0.5, 0.5], ["V", "8c", 0.25, 0.25, 0.25], ["O", "24g", 0, 0.1875, 0.3053]], "relaxed_in": "r²SCAN", "starting_structure": "a measured one from the Crystallography Open Database", "slab": {"atoms": 60, "thickness_A": 10.9, "surface_cell": {"a": 7.25, "b": 7.25, "gamma": 90.0}}}, "ground_state": {"method": "r²SCAN", "program": "dft", "energy_above_hull_meV_per_atom": 63, "magnetic_order": "ferrimagnetic"}, "notes_on_the_results": {"notes": ["Relaxing forms new V–O bonds of 1.86 Å in place of severed ones.", "It moves O atoms by up to 2.1 Å, so the values are of a face that has rearranged, and may no longer end as it was cut.", "The cut breaks 22.8 V–O (1.91 Å) and 7.6 Ag–O (2.60 Å) bonds per nm², besides 7.6 Cu–O (2.67 Å) contacts, for the two new faces together.", "Another cut of this face gives 1.01 J/m², as the mean of its two sides."]}, "run_times": {"this_property": ["The learned potential PET-OMat, first guess at the structure, which DFT may not use (20 atoms): 7 s on 4 vCPUs (AMD EPYC).", "The learned potential PET-OMat, screening and relaxations of candidate slabs, 4 runs: from 2.9 min (at most 96 atoms, 1 face) to 5.0 min (at most 140 atoms, 5 faces) on 16 vCPUs, summing to 16 min.", "r²SCAN relaxation in a fixed cell, 5 runs (spin-polarised, cell with vacuum): from 1.9 min (60 atoms, 25 k-points, 12 steps) to 13 min (80 atoms, 24 k-points, 10 steps) on 16 vCPUs, summing to 37 min.", "r²SCAN single point, 3 runs (spin-polarised): from 7 s (20 atoms, 1,053 k-points) to 18 s (80 atoms, 54 k-points, cell with vacuum) on one H100 GPU, summing to 35 s.", "r²SCAN single point, 6 runs (spin-polarised): from 2.6 min (20 atoms, 1,152 k-points) to 16 min (80 atoms, 45 k-points, cell with vacuum) on 16 vCPUs, summing to 38 min.", "Together these used 24 vCPU-hours and 35 s of an H100.", "These runs were for 5 cuts of its faces together."]}}